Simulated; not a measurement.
{"material": "amorphous SiO₂/largely crystalline HfO₂ with an oxide layer of Sm, at 3.6×10¹⁴ cations/cm²", "family": "thinner and thicker dipole layers between amorphous silica and largely crystalline hafnia", "design": {"dopant": "Sm", "codopant": null, "share": 50, "cations": 4}, "added_cations_1e14_per_cm2": {"Sm": 3.63}, "method": "Learned potentials made this structure. NEP89 quenched the two films, and PET-MAD relaxed them, and then, with every mass set to 25 u, melted the middle of the stack at 5000 K, held it at 3200 K for 4.5 ps, cooled it to 1400 K in 9 ps and then to 100 K, and relaxed it. r²SCAN in our DFT code at 500 eV (PAW, Γ point, dipole correction) then relaxed it for up to 12 steps, towards 0.12 eV/Å. Atoms tagged 0 stayed where the potentials put them, and those tagged 2 moved as one body. The undoped stacks' and crystalline oxides' values were calculated beforehand in our DFT code, with the same PAW files. A threshold shift is the vacuum step of a blank, which is the same stack with a layer of HfO₂, less this stack's. The learned potential is poor for open 4f shells, so it melted Y in place of Sm, and only the DFT relaxation tells the two apart. There Sm is trivalent, with its 4f electrons held in the core, so their levels are left out of the gap. The blank's layer has as many cations as this one. What HSE06 adds to the blank is taken from a blank with eight. No cell was tested for whether bonds still join the silica to the hafnia.", "check_against_measurements": "At this dose the method failed its check. With La, Al and Y, mean shifts from the blank were 0.165 V off, where predicting no shift gives 0.166, though the three came out in the measured order. From the stack with no layer, which wasn't the check's zero, they were 0.05 V off. The measured values were interpolated or scaled from other doses, and the other elements and quantities are unchecked at this one. No measured shift was compared for Sm.", "limits": "There is no silicon channel, gate metal or fixed charge, and the layer was put at the interface by hand. The potentials have no explicit long-range electrostatics. PET-MAD's energies favour large dipoles more than r²SCAN's do, so it probably exaggerates differences between layers. The slab's free faces can set its gap. The melt's height is fixed by an assumed volume for each oxide, which the added thickness mostly repeats.", "note": "This is one small glass. Its step scatters from glass to glass by 0.6 to 1.2 V, depending on the layer, so only the mean of many is a prediction. A state's shares are as our DFT code divides it among the atoms, and another division would give other shares.", "caution": "Some of these results are doubtful; see the notes after them.", "zero_of_the_shifts": "The blank only adds HfO₂ to HfO₂, which should shift nothing, yet its vacuum step lies 0.21 ± 0.05 V from that of the stack with no layer, for an unknown cause. So the zero of these shifts is unsure by about that much, and those from the blank were mostly more negative than the measured ones.", "threshold_shift_of_all_cells_V": {"mean": -0.344, "standard_error": 0.074, "cells": 128, "mean_from_the_stack_with_no_layer": -0.13}, "r2SCAN": {"vacuum_step_hafnia_less_silica_eV": -1.251, "slab_gap_eV": 3.963, "highest_filled_state_shares": {"O": 0.95, "Si": 0.01, "Hf": 0.04, "Sm": 0.01}, "lowest_empty_state_shares": {"O": 0.39, "Si": 0.0, "Hf": 0.61, "Sm": 0.0}, "threshold_shift_V": 0.293, "largest_force_left_eV_per_angstrom": 3.358, "dopants": {"Sm": {"effective_coordination_number": 6.15, "oxygen_bond_angstrom": 2.389, "share_of_its_oxygens_on_Si": 0.55, "share_of_its_oxygens_on_Hf": 0.5}}, "Si_O_Si_bridges": 43, "oxygens_on_one_Si": 10, "O_O_bonds": 0}, "structure_from_the_learned_potentials": {"cell_angstrom": [10.5, 10.5, 28.0], "elements": "O O O Si O O Si Si O O O O O O Si O O Si Si O O O Si O O Si Si Si Si O O O Si Si O O O O O O O O O Si O Si O O O O O O Si Si Si O Si O Si O Si O O Si O Si Si O O O O O O O Hf O O O Hf O O O Hf O O O O Hf Hf Hf O Hf Hf Hf O Hf Hf O Hf O Hf Hf O O O Hf Hf O O O O O Hf O O O Hf O O O Hf Hf O Hf O Hf Hf O O O O O O O O O Hf O O O O O O O O O Sm Sm Sm O O Sm O O", "tags": "0010101110110011100001100000111101010111100011001100110001111111000011002121222112111212221121211121112122122111121222122221211111122211222212121111111111", "positions_angstrom": [[1.993, 1.491, 8.977], [4.124, 2.274, 7.58], [3.026, 10.374, 12.796], [9.264, 4.665, 6.056], [9.107, 9.789, 10.711], [5.684, 2.677, 5.549], [4.542, 9.806, 9.582], [2.036, 4.619, 10.508], [7.528, 1.06, 10.182], [8.797, 4.752, 7.61], [6.555, 9.701, 11.897], [0.539, 7.827, 10.447], [2.145, 7.383, 8.04], [10.11, 0.345, 8.732], [7.162, 5.382, 11.03], [10.025, 8.594, 12.759], [3.204, 3.639, 9.856], [0.971, 0.713, 7.97], [4.201, 2.12, 5.974], [4.209, 0.537, 5.612], [8.827, 8.846, 6.065], [3.127, 9.358, 10.307], [8.606, 0.1, 9.381], [0.707, 1.694, 6.687], [6.186, 9.282, 6.045], [2.077, 8.446, 6.807], [9.853, 7.606, 6.375], [4.667, 9.713, 6.433], [6.364, 0.756, 11.317], [8.089, 8.885, 15.161], [8.793, 5.328, 11.098], [6.848, 4.78, 9.487], [0.854, 7.152, 9.005], [9.549, 3.864, 11.082], [7.365, 2.613, 7.679], [6.435, 4.512, 12.173], [4.688, 10.034, 8.021], [5.504, 8.527, 9.865], [0.697, 3.792, 11.041], [2.089, 7.984, 12.488], [6.168, 1.882, 12.448], [10.065, 7.369, 8.002], [2.804, 2.816, 5.401], [7.881, 3.848, 8.597], [1.318, 5.66, 9.514], [8.027, 10.493, 14.808], [1.689, 9.894, 7.412], [1.978, 3.761, 7.678], [0.353, 6.114, 12.76], [6.794, 6.948, 11.404], [3.549, 8.567, 6.132], [7.71, 10.076, 8.069], [3.158, 9.045, 11.905], [0.541, 7.525, 12.083], [2.926, 2.761, 8.547], [8.186, 3.61, 5.382], [1.425, 3.113, 6.293], [4.993, 0.631, 10.401], [9.647, 10.081, 12.224], [8.491, 0.189, 13.209], [5.927, 8.296, 11.408], [9.296, 3.227, 12.545], [2.454, 2.413, 12.943], [1.819, 0.932, 13.17], [9.304, 6.249, 5.639], [7.235, 2.443, 6.057], [7.643, 9.903, 6.458], [7.726, 0.898, 5.766], [8.955, 3.219, 9.699], [1.373, 0.795, 14.71], [0.268, 4.088, 5.722], [0.856, 7.983, 5.824], [8.366, 4.728, 22.565], [7.101, 8.536, 18.128], [1.822, 2.976, 22.189], [1.599, 7.871, 15.44], [8.364, 1.229, 22.561], [0.35, 9.977, 20.804], [9.736, 8.226, 21.09], [4.494, 1.029, 18.885], [9.226, 6.873, 16.756], [0.348, 2.978, 20.802], [5.37, 8.062, 17.135], [0.502, 0.517, 12.243], [8.949, 4.829, 18.662], [3.073, 9.984, 20.606], [4.345, 8.06, 18.916], [1.822, 9.977, 22.191], [1.822, 6.475, 22.185], [7.073, 6.476, 22.193], [6.487, 3.278, 17.527], [0.388, 1.426, 16.279], [4.488, 8.228, 21.087], [3.062, 10.155, 18.445], [3.116, 8.229, 22.557], [8.629, 9.998, 18.462], [8.137, 6.712, 18.535], [5.714, 7.534, 15.122], [7.069, 2.976, 22.19], [9.599, 2.916, 17.204], [8.163, 2.747, 18.527], [0.5, 8.058, 16.979], [0.674, 1.228, 22.617], [3.166, 5.006, 14.367], [3.117, 4.726, 22.555], [9.736, 1.227, 21.09], [10.079, 4.76, 16.604], [5.925, 8.23, 22.618], [5.598, 2.976, 20.799], [1.928, 8.368, 18.324], [9.511, 1.219, 19.065], [5.837, 4.19, 14.815], [5.477, 1.266, 17.021], [3.075, 6.478, 20.601], [0.702, 3.542, 15.496], [5.601, 6.478, 20.803], [4.484, 1.226, 21.09], [0.675, 4.729, 22.615], [4.479, 9.871, 16.87], [8.324, 9.977, 20.606], [7.072, 9.977, 22.189], [9.734, 4.727, 21.09], [8.367, 8.227, 22.563], [5.034, 4.417, 16.686], [0.676, 8.224, 22.616], [2.893, 6.415, 18.478], [7.632, 6.867, 15.325], [4.214, 2.67, 16.451], [4.526, 8.181, 12.306], [1.778, 0.824, 17.622], [6.709, 6.208, 17.097], [8.323, 6.477, 20.607], [0.351, 6.476, 20.796], [5.924, 4.727, 22.614], [7.23, 0.91, 18.059], [1.088, 5.899, 17.559], [4.487, 4.726, 21.085], [5.922, 1.226, 22.616], [3.07, 2.972, 20.602], [3.115, 1.228, 22.565], [4.225, 4.922, 18.75], [8.32, 2.98, 20.605], [10.091, 9.881, 17.07], [5.603, 9.978, 20.797], [9.542, 8.137, 18.994], [6.612, 0.742, 15.254], [7.548, 3.084, 13.841], [1.18, 4.242, 13.427], [4.39, 3.769, 12.975], [3.959, 6.533, 16.729], [8.633, 5.057, 15.092], [3.372, 7.079, 14.503], [2.827, 5.049, 11.833], [9.078, 1.079, 15.427]]}, "structure_after_r2SCAN": {"cell_angstrom": [10.5, 10.5, 28.0], "elements": "O O O Si O O Si Si O O O O O O Si O O Si Si O O O Si O O Si Si Si Si O O O Si Si O O O O O O O O O Si O Si O O O O O O Si Si Si O Si O Si O Si O O Si O Si Si O O O O O O O Hf O O O Hf O O O Hf O O O O Hf Hf Hf O Hf Hf Hf O Hf Hf O Hf O Hf Hf O O O Hf Hf O O O O O Hf O O O Hf O O O Hf Hf O Hf O Hf Hf O O O O O O O O O Hf O O O O O O O O O Sm Sm Sm O O Sm O O", "tags": "0010101110110011100001100000111101010111100011001100110001111111000011002121222112111212221121211121112122122111121222122221211111122211222212121111111111", "positions_angstrom": [[1.993, 1.491, 8.977], [4.124, 2.274, 7.58], [2.957, 10.184, 12.704], [9.264, 4.665, 6.056], [9.004, 9.514, 10.569], [5.684, 2.677, 5.549], [4.628, 9.798, 9.566], [2.028, 4.599, 10.594], [7.645, 0.993, 10.235], [8.797, 4.752, 7.61], [6.581, 9.596, 11.92], [0.427, 7.806, 10.394], [2.145, 7.383, 8.04], [10.11, 0.345, 8.732], [6.978, 5.261, 10.985], [10.076, 8.416, 12.686], [3.175, 3.62, 9.888], [0.971, 0.713, 7.97], [4.201, 2.12, 5.974], [4.209, 0.537, 5.612], [8.827, 8.846, 6.065], [3.182, 9.333, 10.183], [8.628, 0.018, 9.351], [0.707, 1.694, 6.687], [6.186, 9.282, 6.045], [2.077, 8.446, 6.807], [9.853, 7.606, 6.375], [4.667, 9.713, 6.433], [6.484, 0.647, 11.334], [8.029, 8.209, 14.682], [8.574, 5.046, 11.325], [6.84, 4.809, 9.385], [0.854, 7.152, 9.005], [9.501, 3.701, 11.096], [7.365, 2.613, 7.679], [5.918, 4.485, 11.861], [4.688, 10.034, 8.021], [5.625, 8.535, 9.802], [0.648, 3.76, 10.964], [2.129, 7.778, 12.194], [6.345, 1.726, 12.509], [10.065, 7.369, 8.002], [2.804, 2.816, 5.401], [7.881, 3.848, 8.597], [1.423, 5.712, 9.602], [7.95, 9.822, 14.522], [1.689, 9.894, 7.412], [1.978, 3.761, 7.678], [0.375, 5.913, 12.579], [6.841, 6.871, 11.371], [3.549, 8.567, 6.132], [7.71, 10.076, 8.069], [3.158, 8.921, 11.747], [0.55, 7.345, 11.979], [2.926, 2.761, 8.547], [8.186, 3.61, 5.382], [1.425, 3.113, 6.293], [5.091, 0.594, 10.436], [9.658, 9.827, 12.03], [8.587, -0.039, 13.093], [5.988, 8.213, 11.344], [9.404, 2.846, 12.465], [2.288, 2.158, 12.719], [1.677, 0.684, 12.937], [9.304, 6.249, 5.639], [7.235, 2.443, 6.057], [7.643, 9.903, 6.458], [7.726, 0.898, 5.766], [8.938, 3.175, 9.664], [1.044, 0.494, 14.395], [0.268, 4.088, 5.722], [0.856, 7.983, 5.824], [8.391, 4.366, 21.932], [7.124, 8.204, 17.533], [1.847, 2.613, 21.556], [1.624, 7.312, 14.889], [8.389, 0.866, 21.928], [0.376, 9.614, 20.171], [9.762, 7.863, 20.457], [4.426, 0.708, 18.27], [9.172, 6.377, 16.241], [0.374, 2.615, 20.169], [5.409, 7.79, 16.48], [0.498, 0.249, 11.873], [9.004, 4.421, 18.172], [3.099, 9.621, 19.973], [4.393, 7.75, 18.325], [1.848, 9.614, 21.558], [1.848, 6.112, 21.552], [7.099, 6.114, 21.56], [6.279, 2.858, 17.059], [0.26, 1.008, 16.121], [4.514, 7.866, 20.454], [3.057, 9.739, 17.874], [3.142, 7.866, 21.924], [8.651, 9.65, 17.772], [8.096, 6.401, 17.968], [5.694, 7.111, 14.547], [7.095, 2.613, 21.557], [9.017, 2.606, 16.328], [7.956, 2.347, 17.962], [0.498, 7.557, 16.391], [0.699, 0.865, 21.984], [3.4, 4.434, 14.535], [3.142, 4.363, 21.923], [9.762, 0.864, 20.457], [10.058, 4.367, 16.344], [5.951, 7.868, 21.985], [5.624, 2.613, 20.166], [1.927, 7.985, 17.731], [9.572, 0.923, 18.301], [6.4, 4.476, 14.59], [5.433, 0.88, 16.453], [3.1, 6.116, 19.968], [0.805, 3.028, 15.564], [5.626, 6.116, 20.17], [4.509, 0.863, 20.457], [0.701, 4.367, 21.982], [4.382, 9.516, 16.281], [8.35, 9.614, 19.973], [7.097, 9.614, 21.557], [9.76, 4.364, 20.457], [8.392, 7.864, 21.93], [4.966, 4.203, 16.064], [0.701, 7.861, 21.983], [2.926, 6.121, 17.892], [7.47, 6.048, 14.774], [4.687, 2.292, 15.192], [4.532, 8.079, 12.12], [1.796, 0.523, 17.234], [6.621, 5.817, 16.663], [8.348, 6.114, 19.974], [0.376, 6.113, 20.163], [5.95, 4.364, 21.981], [7.103, 0.525, 17.66], [1.108, 5.542, 17.112], [4.513, 4.364, 20.452], [5.948, 0.863, 21.983], [3.095, 2.61, 19.97], [3.141, 0.866, 21.932], [4.19, 4.525, 18.086], [8.346, 2.618, 19.973], [10.33, 9.39, 16.628], [5.628, 9.615, 20.164], [9.52, 7.79, 18.398], [6.498, 0.001, 14.892], [7.891, 2.545, 14.104], [1.08, 3.937, 13.438], [4.465, 3.18, 12.93], [3.996, 6.299, 16.205], [9.062, 4.592, 14.565], [3.468, 6.577, 13.875], [2.806, 4.883, 12.0], [8.826, 0.305, 15.518]]}, "notes_on_the_results": {"known_limit": "Where our DFT code holds a lanthanide's 4f shell in the core, it uses pslibrary's PAW files with an added f projector. That projector was set by agreement with VASP, so a repeat in VASP isn't wholly independent. "}, "run_times": ["melt and quench of 2 cells with the learned potential PET-MAD, 64 runs (154 atoms): 2,962 to 6,970 s each on 4 vCPUs (AMD EPYC).", "r²SCAN relaxation in our DFT code, 128 runs (154 atoms): 125 to 928 s each on 16 vCPUs (AMD EPYC, Intel Xeon).", "HSE06 single point in our DFT code, 4 runs (154 atoms): 391 to 704 s each on 16 vCPUs (AMD EPYC, Intel Xeon)."]}